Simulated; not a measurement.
{"formula": "Ba4Bi2N", "space_group": "I4/mmm", "property": "magnetocrystalline anisotropy and orbital moments", "method": {"name": "r²SCAN with spin–orbit coupling, in the projected form, by second variation, summed by tetrahedra", "program": "dft", "known_error": "On 20 ferromagnetic metals in our tests, given their measured structures and orders, it had the measured easy direction for 16 and the anisotropy constant within a factor of two for 10, but another order can reverse its sign. r²SCAN has no unique form for spins that can tilt. On 60 random magnets with small cells, in the DFT code but with smearing, older PAW data and coarser k-meshes, the spin–orbit part in its multicollinear form, which we trust less, differed from the projected form's by a median of 21%, and had the other sign for 6. In the projected form, second variation came within 10% of self-consistent runs for 56 of the 58 of those that had both."}, "notes": ["These values belong to the calculated collinear order, which may well not be the real one, and another order would have others.", "With so heavy an element, second variation can be a third off a self-consistent result.", "The anisotropy is for 0 K, and includes the dipolar energy. We haven't tested the orbital moments against measurements.", "An element's sites are numbered as they come in the structure.", "The remaining notes are on the crystal's structure and ground state.", "r²SCAN+rVV10 can give a metal moments that are too large, or that the real one lacks, and can choose the wrong order."], "caution": "The crystal's structure or ground state is in some doubt; see the notes after the results.", "structure": {"cell": {"a": 5.31, "c": 18.532}, "sites": [["Ba", "4c", 0, 0.5, 0], ["Ba", "4e", 0, 0, 0.1676], ["Bi", "4e", 0, 0, 0.3611], ["N", "2a", 0, 0, 0]], "relaxed_in": "r²SCAN+rVV10", "starting_structure": "a calculated one from the Alexandria database"}, "values": {"anisotropy_constant_MJ_per_m3": 0.08, "anisotropy_energy_meV_per_magnetic_atom": 0.13, "easy_axis": "c", "direction_is_clear_of_the_k_point_error": true, "orbital_moments_μB": {"spins along c": {"Ba1": 0.004, "N": -0.021}, "spins along a": {"Ba1": 0.002, "N": -0.005}}}, "ground_state": {"method": "r²SCAN+rVV10", "program": "dft", "energy_above_hull_meV_per_atom": 86, "magnetic_order": "ferromagnetic", "kind_of_order_is_decided_in_this_method": false}, "notes_on_the_results": {"notes": ["Spin–orbit coupling is added to the collinear state by second variation. In r²SCAN the spin moments within atomic spheres are N 0.65 μB.", "The easy axis is c. Spins at right angles to it, along a, cost 0.131 meV per magnetic atom more, so K = 0.080 MJ/m³, to within about 0.015 from the k-points and how they are summed.", "In meV per magnetic atom, the energy along a less that along c is made of +0.139 from spin–orbit coupling in second variation with smearing, −0.007 from removing the smearing and −0.001 from the dipolar fields between the atoms (without a sample's shape). Half the change in each element's spin–orbit energy is Ba +0.124, Bi +0.194, N −0.009. That splits what two elements cause together equally between them, and would add up to the first part if second order were exact. Here the shares add up to +0.310, which is far from it, so they are at best a rough guide to which element causes the anisotropy.", "Orbital moments are means over a site's atoms, projected on orthogonalised (Löwdin) atomic orbitals, in second variation, and positive where parallel to the atom's spin.", "The dipolar part is summed over the spin density of the run without spin–orbit coupling. It leaves out each atom's field on itself, taking an atom to be all the points that lie nearest to it.", "In its projected form, r²SCAN sees the spin density only along the direction that is being tested, so a tilt of the spins away from that direction has no exchange field.", "By the DFT code's own check, second variation's spin–orbit part may be off even in sign, through terms of higher order in the coupling or too coarse a k-mesh.", "The finest k-mesh has 1,176 points. The directions' energies are summed on it by tetrahedra, which have no smearing but converge more slowly with the k-mesh. The density, the spin and orbital moments and the elements' shares have a Gaussian smearing of 0.1 eV. The PAW data and the cutoff, of 561 eV, are the defaults of the DFT code.", "The remaining notes are on the crystal's structure and ground state.", "The magnetic order is undecided, since the lowest states are too close to rank with confidence."]}, "run_times": {"this_property": ["r²SCAN single point (7 atoms, 147 k-points, spin-polarised): 29 s on 4 vCPUs (Intel Xeon).", "NumPy and SciPy, dipolar sum over the spin density: 8 s on 4 vCPUs (Intel Xeon).", "r²SCAN single point with force-theorem magnetic anisotropy, continued from the converged state (7 atoms, 147 k-points, 1,176-point k-mesh for the non-self-consistent bands, spin-polarised): 5.1 min on 4 vCPUs (Intel Xeon).", "Together these used 23 vCPU-minutes."]}}